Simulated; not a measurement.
{"film": "amorphous Sn–Zn oxide (Sn:Zn = 1:1)", "defect": "an oxygen vacancy", "series": "Oxygen vacancies in amorphous Sn–Zn oxide (Sn:Zn = 1:1), from site to site", "method": "Plane-wave PAW DFT in our DFT code, at the one k-point (¼, ¼, ¼) and at the film's own fixed lattice. r²SCAN found the structures, with the middle of a smooth cutoff at 330 eV in the searches and then at 540 eV. HSE06, DD-PBE0 and HISS are single points at those structures, at 510 eV. DD-PBE0 has 1/ε∞ = 0.263 of exact exchange, by the film's calculated ε∞, and HISS is a double range-separated hybrid. An even number of electrons was relaxed without spin, and then tested for a lower magnetic state in r²SCAN, but in the hybrids only at saddles with a narrow gap. \"HSE06, relaxed\" is no single point, but has each structure converged again in HSE06. At each charge DFT relaxed starting structures about the site, and for a full shell that stayed there a learned potential proposed more. The lowest form at the site was taken, which needn't be the lowest in the cell. Where hops were searched, it then settled, step by step, into any lower minimum that it reaches with its electrons kept, either over less than 0.2 eV or, if that minimum is no hop away, by a way no higher than its lowest hop. Values are for the settled form unless they say otherwise. A vacancy lies at that O site of the perfect film which is left over when all O are matched to those by the least movement, so it can move while trapped electrons stay on some of the same metals. An ionised one often settles at another site, and its main level then includes that move. Annealing, which wasn't done, would let an ionised one find lower sites and the glass close up further about it, and so raise its levels. Where no other start held two electrons, some moved metals or an O by 1 to 3 Å to make room for them, and how fast such a form arises is unknown. A formation energy has the Fermi level at the conduction edge, counts O from ½O₂ and H from ½H₂ at rest, and has Kumagai and Oba's correction for a charge's images. A level (q/q′) is the Fermi level at which those charges tie. Levels are counted from the same method's conduction edge in the perfect cell, with its atoms at rest, so a negative one is in the gap and a positive one in the band. That edge is at Γ, from a 2×2×2 mesh. Electrons that spread over more than a quarter of the atoms are the band's, and give no value. Atoms' shares and charges, lengths and harmonic wavenumbers are r²SCAN's. A free energy adds the ideal gas and three modes for each atom that comes or goes, and no other change in the film's vibrations or edges. To see whether the glass itself had relaxed, each full shell's form was undone, with any missing O put back in the best of up to 25 holes. A form one hop away wasn't, and may include such a gain. It's the end of one of the lowest few hops, and others may end lower. A metal counts as bonded to O and to H within 2.6 and 2.35 Å for Sn and 2.5 and 2.25 Å for Zn. A bond to O is broken or made if it passes that by 0.15 Å on both sides. Coordinates are in Å from the O, the vacant site, the H or the middle of two H.", "film's_making": "The film is modelled by 6 cubic and periodic cells of 155 atoms, with no surface and no hydrogen of their own. They're fully oxidised (Sn at +4, Zn at +2), so no cation dopes them, and they have no carriers. A learned potential cooled each from a melt, at 30 K/ps from 1,900 to 700 K, at no pressure. Its cations began mixed at random, and cells so small can't show whether they would separate. r²SCAN relaxed the cells to zero pressure, though a cube keeps a shear stress, mostly of 1 to 2 GPa, and aged them: it put a vacancy (neutral, and +2) or a proton at each O, or a hydride beside each metal atom, relaxed, undid that and relaxed again, and kept forms that were over 0.04 eV lower with no O–O or metal–metal bond. A wider search can still find lower ones. A sputtered or ALD film isn't made so, and its structure may differ.", "known_errors": "A random sample of defects was repeated, across some tens of amorphous oxides of In or Sn with various other cations. At the same structures, 34 r²SCAN levels differed in VASP by 0.03 eV, and 70 formation energies by 0.05 (root mean squares; 2 and 4% of the gap). From each method's conduction edge, 136 levels lay on average 0.53 eV higher in r²SCAN than in the RPA with G₀W₀'s edge, and 0.38 higher in HSE06 (20 and 14% of G₀W₀'s gap). DD-PBE0's and HISS's differed from the RPA's by 2 and 4% of it (root mean squares), though their gaps are 19 and 23% wider. None of those was a one-electron level, or that of a hydroxyl's own search. The following tests are of the same methods in amorphous In–Ga–Zn oxides, and not in this film. At 34 sites r²SCAN's search was repeated with twice the effort and another seed. Of their 60 forms, 49 kept their energy within 0.05 eV. Seven came out lower, by up to 0.4 eV (about 30% of r²SCAN's gap), and four higher, by up to 0.75. Forms in five compositions were relaxed again in cells eight times as large, in r²SCAN at the lower cutoff and with no new search. Some bare vacancies then gave their electrons to the band, and fell by 0.4 to 1.5 eV (30% of r²SCAN's gap or more), so the small cell can hold forms that a film wouldn't. They were all three neutral ones whose filled level lay within 0.3 eV of the conduction edge, three of 13 from there to 0.7, and seven of nine at +1 within 0.6, but none of 13 deeper forms. With electrons kept at the defect, 39 levels moved by 0.05 eV (root mean square; 4% of that gap), and 81 formation energies by 0.06, but 20 others, in which more than five atoms move over 0.5 Å, by 0.18 (15%). Where the ionised vacancy barely stays at its site, how far it settles depends on the search. ", "lab_check": "Nothing that this method gives for defects in this film has been checked against measurements. Against six measured amorphous oxides with Sn or Mg, HSE06's gaps were on average 31% too narrow, and HISS's and DD-PBE0's 12 and 15% off (root mean squares). What follows is of the same method in oxides of In, Ga and Zn alone. We found no measured thermodynamic level or formation energy of this defect in an amorphous film, so those and their trends with composition are unchecked. In crystalline ZnO, each method makes the vacancy deep, with no stable +1 charge, as is observed. Its filled level's depth there was 32% (1.0 eV) less than its absorption peak's energy in HSE06, which misses our bar of 0.8 eV, and 9 to 11% less in DD-PBE0 and HISS. With no bar set, 53 neutral vacancies' filled levels in amorphous InGaZnO₄ were compared with the mean optical depths of states in two sorts of transistor, which were put down to vacancies only by comparison with DFT. On average HSE06's were 17 and 31% too shallow, DD-PBE0's 36 and 13% too deep, and HISS's within 15%. HSE06's gap of amorphous InGaZnO₄ is 21% under measured ones, and DD-PBE0's and HISS's are 8 to 9% over.", "cell": {"atoms": "Sn31 Zn31 O93", "side_Å": 12.39, "film's_density_g/cm³": 6.2}, "site": "cell 2, site 108 (SnZn2), an O that was chosen at random, apart from its cell's others, but its defect then led to a lower form of the cell, in which it needn't be a typical one", "that_O_in_the_perfect_film": {"its_metals_(and_how_many_O_each_has)": "Zn at 1.93 Å (5 O), Zn at 1.96 Å (5 O), Sn at 1.96 Å (5 O)", "Bader_charge_e": -1.23, "electron's_potential_energy_over_the_mean_at_O_eV": 0.57, "atoms_within_3.5_Å_xyz": "O 0.00 0.00 0.00; Zn -0.63 1.33 1.25; Zn 0.87 1.03 -1.42; Sn -1.26 -1.41 -0.52; O 0.15 2.72 -0.31; O -2.50 0.91 -0.96; O -0.49 -1.40 -2.45; O -0.09 0.11 2.88; O -1.91 -1.66 1.40; O 2.44 -0.25 -1.56; O 2.51 -1.10 1.39; Zn 1.95 0.27 2.59; O -2.67 1.42 1.66"}, "cell's_gap_eV": {"r²SCAN": 1.09, "HSE06": 2.2, "DD-PBE0": 3.02, "HISS": 3.12, "HSE06, relaxed": 2.28}, "calculated_static_permittivity_in_the_correction": 13.5, "charges": [{"charge": "+2", "starting_structures": "28, of which 2 went to another place or bonding", "has_settled_at_another_O_site": {"its_metals_(and_how_many_O_each_has)": "Zn at 2.03 Å (5 O), Sn at 2.04 Å (6 O), Sn at 2.15 Å (6 O)", "Bader_charge_e": -1.3, "electron's_potential_energy_over_the_mean_at_O_eV": 0.31}, "from_the_chosen_site_Å": 2.83, "film's_change": {"furthest_move": "O by 1.76 Å", "move_over_0.5_Å": "3 O and 1 Zn", "bonds_broken": "2 Sn–O and 2 Zn–O", "bonds_made": "3 Zn–O"}, "atoms_within_3.5_Å_xyz": "O 1.61 -0.53 0.41; O -0.29 -0.38 -2.09; Zn 0.85 1.15 -1.71; Sn -1.80 -1.05 -1.06; Sn -1.60 1.30 1.16; O -0.20 0.61 2.40; O -2.16 -0.90 0.95; O -2.26 1.10 -0.76; Sn 1.16 -2.44 0.31; Zn 1.85 0.60 2.05; O -0.74 -2.76 -0.33; O 0.17 2.94 -1.42; Zn -0.62 -1.24 3.03; Zn 3.40 0.04 -0.42; O 0.59 -2.53 2.28; O 2.59 0.56 -2.23", "formation_energy_eV": {"r²SCAN": 2.32, "HSE06": 2.46, "DD-PBE0": 3.21, "HISS": 3.53, "HSE06, relaxed": 2.55}, "of_which_the_images'_correction_in_r²SCAN_eV": 0.4, "a_lower_form_one_hop_away": {"hop": "the vacancy moves", "barrier_in_r²SCAN_eV": 0.41, "formation_energy_eV": {"r²SCAN": 2.13, "HSE06": 2.21, "DD-PBE0": 2.95, "HISS": 3.27, "HSE06, relaxed": 2.3}}, "formation_energy_at_the_chosen_site,_before_it_settles_eV": {"r²SCAN": 2.46, "HSE06": 2.6, "DD-PBE0": 3.35, "HISS": 3.71, "HSE06, relaxed": 2.69}}, {"charge": "+1", "starting_structures": "6, of which 1 gave electrons to the conduction band", "trapped_electrons": {"of_the_highest_filled_level": "Sn with 4 O has 30% (and gains 0.54 e)"}, "film's_change": {"furthest_move": "Zn by 1.29 Å", "move_over_0.5_Å": "2 Zn and 2 O", "bonds_broken": "1 Sn–O and 2 Zn–O", "bonds_made": "2 Zn–O"}, "trapped_electrons'_Kohn–Sham_level_eV": {"r²SCAN": -0.42, "HSE06": -0.96, "DD-PBE0": -1.71, "HISS": -1.54, "HSE06, relaxed": -1.05}, "formation_energy_eV": {"r²SCAN": 2.58, "HSE06": 2.57, "DD-PBE0": 2.97, "HISS": 3.32, "HSE06, relaxed": 2.62}, "of_which_the_images'_correction_in_r²SCAN_eV": 0.1}, {"charge": "0", "starting_structures": "31", "trapped_electrons": {"of_the_highest_filled_level": "Sn with 4 O has 29% (and gains 0.95 e)"}, "film's_change": {"furthest_move": "Zn by 1.29 Å", "move_over_0.5_Å": "2 Zn and 2 O", "bonds_broken": "1 Sn–O and 2 Zn–O", "bonds_made": "2 Zn–O"}, "atoms_within_3.5_Å_xyz": "Sn -1.10 -1.37 -0.48; Zn 1.04 0.98 -1.49; Zn -0.67 1.55 1.25; O 0.54 2.22 -0.09; O -0.15 0.21 2.74; O 2.27 -0.48 -1.49; O -2.48 1.07 -0.96; O -0.39 -1.48 -2.55; O 2.41 -1.11 1.36; O -2.03 -1.79 1.47; Zn 1.87 0.28 2.59; O -2.66 1.47 1.65", "trapped_electrons'_Kohn–Sham_level_eV": {"r²SCAN": -0.22, "HSE06": -0.71, "DD-PBE0": -1.43, "HISS": -1.15, "HSE06, relaxed": -0.86}, "formation_energy_eV": {"r²SCAN": 2.65, "HSE06": 2.42, "DD-PBE0": 2.47, "HISS": 2.87, "HSE06, relaxed": 2.42}}], "level_(+2/0)_from_the_conduction_edge_eV": {"r²SCAN": 0.17, "HSE06": -0.02, "DD-PBE0": -0.37, "HISS": -0.33, "HSE06, relaxed": -0.07}, "that_level_with_the_lower_forms_one_hop_away_eV": {"r²SCAN": 0.26, "HSE06": 0.11, "DD-PBE0": -0.24, "HISS": -0.2, "HSE06, relaxed": 0.06}, "stable_charge_at_the_conduction_edge,_before_any_hop": {"r²SCAN": "+2", "HSE06": "0", "DD-PBE0": "0", "HISS": "0", "HSE06, relaxed": "0"}, "those_methods_agree_on_it": false, "levels_with_every_charge_at_the_chosen_site_eV": {"(+2/0)": {"r²SCAN": 0.1, "HSE06": -0.09, "DD-PBE0": -0.44, "HISS": -0.42, "HSE06, relaxed": -0.14}, "(+2/+1)": {"r²SCAN": 0.13, "HSE06": -0.03, "DD-PBE0": -0.38, "HISS": -0.39, "HSE06, relaxed": -0.07}, "(+1/0)": {"r²SCAN": 0.07, "HSE06": -0.15, "DD-PBE0": -0.5, "HISS": -0.46, "HSE06, relaxed": -0.2}}, "correlation_energy_U_there,_the_second_electron's_level_less_the_first's_eV": {"r²SCAN": -0.06, "HSE06": -0.12, "DD-PBE0": -0.12, "HISS": -0.07, "HSE06, relaxed": -0.13}, "notes": ["Adding this defect and undoing it lowered the cell by 0.09 eV in r²SCAN, so the search began again from the lower cell, in which the chosen O may have moved, and all values are counted from that.", "At charge +1, in r²SCAN, the highest filled level lies over the conduction edge or within 0.6 eV of it, so in a larger cell the band may take its electrons.", "At charge 0, in r²SCAN, the highest filled level lies over the conduction edge or within 0.3 eV of it, so in a larger cell the band may take its electrons.", "In HSE06 and relaxed HSE06, the other charge is the stable one after that hop."], "note_on_the_runs": "A run of rough relaxations has up to four, with the time of all and the steps of the longest.", "run_times": ["rough r²SCAN relaxations of a search, in our DFT code, 74 runs (154 to 155 atoms): 44 to 2,515 s each on 4 vCPUs (AMD EPYC, Intel Xeon).", "relaxations with a learned potential, and not DFT, 4 runs (154 atoms): 6 to 8 s each on one shared H100.", "r²SCAN relaxation and single point, in our DFT code, 6 runs (154 to 155 atoms): 179 to 995 s each on 8 vCPUs (AMD EPYC, Intel Xeon).", "single points in HSE06, DD-PBE0, HISS, with the search for lower states, in our DFT code, 4 runs (154 to 155 atoms): 38 to 140 s each on one H100.", "HSE06 relaxation and single point, in our DFT code, 2 runs (154 atoms): 823 to 1,065 s each on 16 vCPUs (Intel Xeon).", "HSE06 relaxation and single point, in our DFT code, 3 runs (154 to 155 atoms): 21 to 55 s each on one H100.", "single points in HSE06, DD-PBE0, HISS, with the search for lower states, in our DFT code (154 atoms): 1,899 s on 16 vCPUs (Intel Xeon).", "the molecule O₂ in each method, in our DFT code (2 atoms): 215 s on 8 vCPUs (AMD EPYC).", "r²SCAN force constants by finite differences, in our DFT code (155 atoms): 789 s on 8 vCPUs (Intel Xeon).", "single points in r²SCAN, HSE06, DD-PBE0, HISS, with the search for lower states, in our DFT code (155 atoms): 110 s on one H100.", "single points in HSE06, with the search for lower states, in our DFT code (155 atoms): 33 s on one H100."]}